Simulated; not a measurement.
{"formula": "Rb2LiGdCl6", "space_group": "Fm-3m", "property": "orbital make-up of the electronic states", "method": {"name": "r²SCAN+rVV10, with Löwdin's projections of the states", "program": "our DFT code", "known_error": "In our tests on 61 crystals, our DFT code and VASP agreed within 0.05 eV on a centre and 1 point on a share nine times in ten, but another choice of orbitals often changes a share by 10 to 60% of itself, and typically moves a centre by 0.1 eV, or by 0.3 for an early metal's d and 0.7 for a metal's p."}, "notes": ["Our DFT code projects the states on free atoms' orbitals, made orthogonal by Löwdin's method, and our own script averages over energy, so counts and shares are approximate.", "A shell's centre is the mean energy of the middle 80% of its filled states, over all its element's atoms, and its marks are the means around their 10% and 90% points. Its count includes its share of the bonds, so a formally empty shell has one too.", "r²SCAN puts Gd's filled 4f states about 3 eV too high, and its empty ones too low.", "Energies are from the valence-band top, and states are counted down to −12 eV, or −17 for Rb 4p, Gd 5d and Cl 3p. A shell may have gaps between its marks, so its centre is a mean and needn't be a level. Weight in a distant band can pull a mark far out, and the centre too.", "The shares of the highest filled and the lowest empty state are means over any states that are degenerate with them. Those within 0.3 eV can differ, since a flatter band nearby can outweigh that state.", "The rest of the states lies in shells that aren't named, such as most elements' outer s, or in no orbital, as between the atoms. Most metals' empty p shells aren't projected on, so their neighbours' counts and shares take in part of that weight.", "The d shell of Gd is wide enough to take in part of the neighbours' states, so its weight in the filled states can be too high.", "These states are calculated without spin–orbit coupling, which would split Gd 4f and Rb 4p.", "The remaining notes are on the crystal's structure and ground state.", "The gap of a halide in r²SCAN+rVV10 is typically 25 to 35% too narrow, by our tests.", "r²SCAN+rVV10 can choose the wrong magnetic order, or give one to a crystal that really has none."], "caution": "The crystal's structure or ground state is in some doubt; see the notes after the results.", "structure": {"cell": {"a": 10.303}, "sites": [["Rb", "8c", 0.25, 0.25, 0.25], ["Li", "4a", 0, 0, 0], ["Gd", "4b", 0.5, 0.5, 0.5], ["Cl", "24e", 0.244, 0, 0]], "relaxed_in": "r²SCAN+rVV10", "starting_structure": "a calculated one from the Materials Project"}, "values": {"filled_shells": {"Rb 4p": {"electrons_per_atom": 6.0, "centre_eV": -8.65, "lower_mark_eV": -8.7, "upper_mark_eV": -8.6}, "Gd 5d": {"electrons_per_atom": 1.7, "centre_eV": null, "lower_mark_eV": null, "upper_mark_eV": -1.1}, "Gd 4f": {"electrons_per_atom": 7.1, "centre_eV": -2.8, "lower_mark_eV": -2.9, "upper_mark_eV": -2.5}, "Cl 3p": {"electrons_per_atom": 5.6, "centre_eV": -1.16, "lower_mark_eV": -2.3, "upper_mark_eV": -0.3}}, "shares_within_0.3_eV_of_the_valence_band_top_percent": {"Cl 3p": 98, "Gd 4f": 1, "the rest": 1}, "shares_within_0.3_eV_of_the_conduction_band_bottom_percent": {"Gd 4f": 98, "Cl 3p": 1, "the rest": 1}, "shares_of_the_highest_filled_state_percent": {"Cl 3p": 100}, "shares_of_the_lowest_empty_state_percent": {"Gd 4f": 99, "the rest": 1}, "other_spins_edge_below_the_valence_band_top_eV": 0.0, "other_spins_edge_above_the_conduction_band_bottom_eV": 0.95, "top_and_bottom_have_opposite_spins": true}, "ground_state": {"method": "r²SCAN+rVV10", "program": "our DFT code", "energy_above_hull_meV_per_atom": 16, "magnetic_order": "ferromagnetic", "kind_of_order_is_decided_in_this_method": false}, "notes_on_the_results": {"notes": ["Part of Gd 5d lies far down, among the s bands, which pull its lower mark down to −13.4 eV, and can pull its centre too, which comes out at −3.47 eV, so neither is given as a value.", "The highest energy at which Rb 4p holds most of the states is −8.62 eV, and the next band begins 5.45 eV above that.", "The remaining notes are on the crystal's structure and ground state.", "The magnetic order is undecided, since the lowest states are too close to rank with confidence. The spins lie 7.3 Å or more apart and hardly couple, so they would be paramagnetic at all but the lowest temperatures."]}, "run_times": {"this_property": ["Our DFT code, r²SCAN+rVV10 single point with density of states (10 atoms, 5×5×5 k-mesh, 10×10×10 k-mesh for the density of states, spin-polarised): 45 s on 16 vCPUs (Intel Xeon)."]}}